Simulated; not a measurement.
{"formula": "CaLa2TiO6", "space_group": "R-3", "property": "refractive index and optical absorption", "method": {"name": "r²SCAN by independent particles, moved to HSE06's gap, without excitons, local fields, phonons or spin–orbit coupling", "program": "dft", "known_error": "In our tests on 54 crystals with direct gaps over 1.2 eV, it missed the refractive index measured below the gap by 3% on average, while Abbe numbers were about a quarter too high, and absorption near the edge was often only half the measured."}, "notes": ["r²SCAN misplaces the f levels of La, so the transitions from or to them are unreliable.", "The onsets share the error of HSE06's gap. In our tests on 35 oxides of early transition metals to which it gave over 4 eV, HSE06's gap was always wider than the measured one, mostly an edge of absorption, by 1.0 eV on average.", "The remaining notes are on the crystal's structure and ground state.", "In a wide-gap oxide of Ti, V, Nb, Ta, Mo or W, the gap in r²SCAN is typically 0 to 15% below the measured edge of absorption, by our tests."], "structure": {"cell": {"a": 5.851, "c": 13.756}, "sites": [["Ca", "3a", 0, 0, 0], ["La", "6c", 0, 0, 0.2596], ["Ti", "3b", 0, 0, 0.5], ["O", "18f", 0.0374, 0.421, 0.2495]], "relaxed_in": "r²SCAN", "starting_structure": "a calculated one from the Materials Project"}, "values": {"refractive_index_at_long_wavelengths": 2.09, "electronic_permittivity": 4.35, "refractive_index_at_589_nm": 2.13, "refractive_index_at_589_nm_by_polarisation": {"across c": 2.15, "along c": 2.1}, "birefringence_at_long_wavelengths": 0.055, "birefringence_at_589_nm": 0.057, "abbe_number": 32, "onset_of_direct_absorption_at_1_per_μm_eV": 5.12, "onset_above_band_gap_eV": 0.15, "onset_of_direct_absorption_at_10_per_μm_eV": 5.19, "direct_absorption_at_589_nm_per_μm": 0, "efficiency_of_an_ideal_solar_cell_0.5_μm_thick_by_direct_absorption_percent": 0.0}, "ground_state": {"method": "r²SCAN", "program": "dft", "energy_above_hull_meV_per_atom": 32, "magnetic_order": "none"}, "notes_on_the_results": {"notes": ["Every transition is moved up by 1.24 eV, which makes the least direct gap 5.02 eV, as in HSE06. The band gap in HSE06 is 4.97 eV, and without phonons nothing is absorbed between the two.", "The transition across r²SCAN's least direct gap, at Γ, is weak: its Kane energy 2|p|²/m is 0.27 eV, as a mean over polarisations (0.00 across c and 0.82 along c). The first transition at that point whose mean Kane energy is 1 eV or more lies 0.94 eV higher.", "Some polarisation reaches 1 per μm at 5.05 eV, and at 5.15 eV all of them do, a spread of 0.10 eV. By axis, it is first reached at 5.15 eV across c and 5.05 eV along c.", "Up to 12 eV, the mean ε₂, smoothed by 0.1 eV, has peaks of 4.6 at 7.2 eV, 7.0 at 8.8 eV and 7.1 at 10.1 eV.", "The remaining notes are on the crystal's structure and ground state.", "Another structure of this formula, one from our own calculations in space group P2_1/c, lies 26 meV per atom below the crystal."]}, "run_times": {"this_property": ["HSE06 single point with band energies (10 atoms, 50 k-points, bands at 2 k-points): 14 s on 16 vCPUs (AMD EPYC).", "r²SCAN single point with independent-particle optics (10 atoms, 5×5×5 k-mesh, 104 bands, k·p interpolation between the k-points): 38 s on 4 vCPUs (AMD EPYC).", "r²SCAN single point with independent-particle optics (10 atoms, 5×5×5 k-mesh, 1 k-point for the optics, 52 empty bands): 12 s on 4 vCPUs (AMD EPYC).", "Together these used 7.1 vCPU-minutes."]}}